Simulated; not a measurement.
{"formula": "Ba3Eu2MoO9", "space_group": "C2/m", "property": "magnetic ground state among collinear orders", "method": {"name": "r²SCAN", "program": "dft", "known_error": "On compounds whose moments are Eu's in our tests, it told rightly whether a magnet has a net moment or is an antiferromagnet in 40 of 65, gave a net moment to 25 of the 51 antiferromagnets, and gave moments to all 6 that have no magnetic order. Its competing phases and elements may have used any of our builds. Put on one zero, their energies agreed within 0.13 meV per atom in nine of ten, but about one magnetic run in fifty ended in another state."}, "notes": ["The moments are spins alone, and a site's is that within a sphere whose radius is about 0.4 of its atom's shortest bond.", "A label such as O1 counts that element's sites, in the structure's order.", "r²SCAN puts Eu's filled 4f levels too high, which narrows the gap of a compound of divalent Eu or closes it, and its volume can be 5% too small. It also binds trivalent Eu too weakly, by about 0.6 eV for each Eu atom beyond its usual error, in our test against measurement.", "Beside the open 4f shell of trivalent Ce, Eu or Yb, the gap in r²SCAN usually opens at the 4f levels, and was 4 to 8 times too narrow in our tests on five oxides."], "caution": "Some of these results are doubtful; see the notes after them.", "structure": {"cell": {"a": 10.593, "b": 6.053, "c": 7.473, "beta": 90.05}, "sites": [["Ba", "2a", 0, 0, 0], ["Ba", "4i", 0.3354, 0, 0.314], ["Eu", "4i", 0.331, 0, 0.823], ["Mo", "2c", 0, 0, 0.5], ["O", "2b", 0, 0.5, 0], ["O", "4e", 0.25, 0.25, 0], ["O", "4i", 0.129, 0, 0.6784], ["O", "8j", 0.0914, 0.2268, 0.3714]], "relaxed_in": "r²SCAN", "starting_structure": "a guess, made by putting other elements into another crystal's structure, and relaxing or resizing it with learned potentials"}, "values": {"magnetic_order": "ferromagnetic", "kind_of_order_is_decided_in_this_method": false, "net_moment_μB_per_formula_unit": 12.0, "magnetisation_T": 0.58, "site_moments_μB": {"Eu": 5.87, "O1": -0.04, "O2": -0.08}, "list_of_orders_from_another_structure_or_filling": [{"order": "spins opposed in 1/3 of the Eu–Eu pairs at 4.39 Å and 2/3 at 6.00 Å", "energy_meV_per_magnetic_atom": -72}, {"order": "spins opposed in 1/3 of the Eu–Eu pairs at 4.39 Å and 1/3 at 6.00 Å", "energy_meV_per_magnetic_atom": -72}, {"order": "parallel spins", "energy_meV_per_magnetic_atom": 0}, {"order": "spins opposed in none of the Eu–Eu pairs at 4.39 Å and all at 6.00 Å", "energy_meV_per_magnetic_atom": 3.3}, {"order": "spins opposed in all of the Eu–Eu pairs at 4.39 Å and none at 6.00 Å", "energy_meV_per_magnetic_atom": 122}]}, "ground_state": {"method": "r²SCAN", "program": "dft", "energy_above_hull_meV_per_atom": 31}, "notes_on_the_results": {"notes": ["By their coarse meshes of k-points, the list's energies can be several meV off.", "The crystal's relaxation began in space group P-3m1 with 15 atoms in the primitive cell, and didn't keep that symmetry.", "Another structure of this formula, one built by analogy with a form of Ba₃Er₂MoO₉, in space group C2/c, lies 19 meV per atom below the crystal.", "Its Eu has a moment of about 6 μB, which marks it as trivalent, or nearly so. The real trivalent ion has no moment in its ground state, since its orbital moment, which is left out here, cancels its spin. r²SCAN also puts its one empty majority-spin 4f level at or just above the Fermi level, which closes any real gap or makes it far too narrow.", "The magnetic order is undecided, since the lowest states are too close to rank with confidence. One of them has opposed spins and no net moment, and the values are for another. The pairs that O bridges at over 140° are Eu–O–Eu at 4.37 Å (180°) and 4.45 Å (180°).", "This is the lowest state found from 12 collinear starts. The list's distances and energies, per Eu, are from rougher runs with fewer k-points, on the structure to which parallel spins first relaxed. With the two compared states relaxed and with the full k-points, the best other state lies 1.8 meV per Eu higher. The list leaves out further states, from +51 up.", "Parallel spins gain 102 meV per Eu on leaving the crystal's symmetry, under which the electrons share a degenerate level's orbitals equally. That comes from filling some of those orbitals rather than others, together with the distortion, and mostly from the filling if the atoms hardly move.", "Spin–orbit coupling, which the search of orders leaves out, splits an f shell's levels by itself, so the real crystal may gain nothing by distorting.", "The list is from before parallel spins gained 102 meV per Eu, so its differences hold much of that gain, and aren't couplings of the spins."]}}